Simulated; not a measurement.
{"formula": "C11H9Cl2N3O4", "space_group": "P-1", "property": "effective masses", "method": {"name": "r²SCAN+rVV10 without spin–orbit coupling or phonons, as the bare bands' conductivity masses, averaged over each edge's carriers at 300 K", "program": "The DFT code and BoltzTraP2 26.3.1"}, "notes": ["A carrier's mass is the harmonic mean over directions.", "The distance to the next band is the least at one k-point, among the states within 0.1 eV of the edge.", "Values are capped at 50 mₑ. A heavier mass is only rough, and the interpolation's noise can make it far too light.", "Coordinates of k are in the reciprocal axes of the conventional cell."], "caution": "Some of these results are doubtful; see the notes after them.", "values": {"electron_mass_mₑ": 2.6, "electron_masses_by_direction_mₑ": {"along a": 0.88, "at 19° from the normal to the ac plane": "over 50", "at 20° from c": "over 50"}, "electron_density_of_states_mass_mₑ": 6.9, "effective_density_of_conduction_states_at_300_K_per_cm3": 4.6e+20, "conduction_bottom_at": "zone-boundary point k = (0.5, 0, 0)", "distance_to_the_next_conduction_band_eV": 0.52, "hole_mass_mₑ": 7.6, "hole_masses_by_direction_mₑ": {"at 3° from c": 4.3, "at 9° from a": 6.2, "normal to the ac plane": "over 50"}, "hole_density_of_states_mass_mₑ": 7.1, "effective_density_of_valence_states_at_300_K_per_cm3": 4.8e+20, "valence_top_at": "zone-boundary point k = (0.5, −0.5, 0.5)", "distance_to_the_next_valence_band_eV": 0.05}, "structure": {"cell": {"a": 7.967, "b": 9.045, "c": 9.48, "alpha": 112.8, "beta": 96.4, "gamma": 97}, "sites": [["C", "2i", 0.0295, 0.2664, 0.4524], ["C", "2i", 0.0974, 0.8802, 0.6061], ["C", "2i", 0.175, 0.443, 0.9381], ["C", "2i", 0.1905, 0.4232, 0.0943], ["C", "2i", 0.2133, 0.9667, 0.0616], ["C", "2i", 0.2774, 0.9864, 0.3009], ["C", "2i", 0.294, 0.5658, 0.9286], ["C", "2i", 0.319, 0.5362, 0.2214], ["C", "2i", 0.3917, 0.1003, 0.2834], ["C", "2i", 0.426, 0.6664, 0.0515], ["C", "2i", 0.4339, 0.6486, 0.203], ["H", "2i", 0.0219, 0.6329, 0.4684], ["H", "2i", 0.0632, 0.2937, 0.3553], ["H", "2i", 0.0688, 0.8077, 0.1369], ["H", "2i", 0.1438, 0.2517, 0.5168], ["H", "2i", 0.1521, 0.9258, 0.9426], ["H", "2i", 0.2648, 0.9578, 0.3997], ["H", "2i", 0.374, 0.1756, 0.7161], ["H", "2i", 0.4091, 0.1538, 0.0814], ["H", "2i", 0.4966, 0.19, 0.3646], ["O", "2i", 0.057, 0.349, 0.8328], ["O", "2i", 0.0912, 0.3131, 0.1018], ["O", "2i", 0.4451, 0.2506, 0.683], ["O", "2i", 0.4608, 0.2258, 0.95], ["N", "2i", 0.1675, 0.9054, 0.1614], ["N", "2i", 0.1995, 0.9977, 0.6543], ["N", "2i", 0.349, 0.0853, 0.1338], ["Cl", "2i", 0.2791, 0.5991, 0.76], ["Cl", "2i", 0.3296, 0.524, 0.3988]], "relaxed_in": "r²SCAN+rVV10", "starting_structure": "a measured one from the Crystallography Open Database"}, "ground_state": {"method": "r²SCAN+rVV10", "program": "dft", "energy_above_hull_meV_per_atom": 314, "magnetic_order": "none"}, "notes_on_the_results": {"notes": ["The conduction band comes within 0.02 eV of its bottom at the zone-boundary point k = (0.5, −0.5, 0.5) too.", "Electrons, whose edge lies at the zone-boundary point k = (0.5, 0, 0): 0.88 mₑ along a, 430 at 19° from the normal to the ac plane and 1500 at 20° from c, with a harmonic mean of 2.63. Their band comes within 0.02 eV of that edge at the zone-boundary point k = (0.5, −0.5, 0.5), where the gap counts as direct. Their density-of-states mass, with all bands and valleys, is 6.94 mₑ. At the edge's own wavevector, the next band lies 0.67 eV higher. Among the states within 0.1 eV of the edge, that vertical distance falls to about 0.52 eV.", "Holes, whose edge lies at the zone-boundary point k = (0.5, −0.5, 0.5): 4.33 mₑ at 3° from c, 6.20 at 9° from a and 1300 normal to the ac plane, with a harmonic mean of 7.64. Their density-of-states mass, with all bands and valleys, is 7.14 mₑ. At the edge's own wavevector, the next band lies 0.19 eV lower. Among the states within 0.1 eV of the edge, that vertical distance falls to about 0.05 eV.", "The remaining notes are on the crystal's structure and ground state.", "Its volume ends 8% smaller than in the measured structure from which it began. The calculation leaves out thermal and zero-point expansion.", "In our tests on crystals of molecules, so narrow a gap in r²SCAN+rVV10 was typically 25 to 40% narrower than HSE06's, which may itself be too narrow."], "on_the_method": {"known_error": "We have no test on crystals of molecules or on bands as narrow as its holes', whose masses depend strongly on the functional, and whose real carriers often hop as small polarons."}}, "run_times": {"this_property": ["r²SCAN+rVV10 single point with band energies, 6 runs (58 atoms, 18 k-points): from 13 s (bands at 1 k-point) to 1.8 min (bands at 320 k-points) on 16 vCPUs, summing to 5.2 min.", "BoltzTraP2, band interpolation and Boltzmann transport (58 atoms, 4 bands, 563 irreducible k-points): 4 s on 4 vCPUs (Intel Xeon).", "Together these used 83 vCPU-minutes."]}}